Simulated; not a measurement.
{"formula": "Na4SnO3", "space_group": "Cc", "property": "Pockels effect", "method": {"name": "r²SCAN perturbation theory for χ⁽²⁾, the Raman tensors, the Born charges and the vibrations at Γ, in a clamped cell at 0 K and at low optical frequency", "program": "The DFT code, with our own scripts for combining those by Veithen, Gonze and Ghosez's formula", "known_error": "In our tests on ten bulk crystals with gaps over 1.5 eV in r²SCAN, a main entry was typically 16% from the measured one and 0.6 to 1.3 times it, but three or four times off against films of AlN and GaN, and other entries were rougher."}, "notes": ["r is in Voigt's notation, with x along a, y along b and z normal to both. Symmetry gives the entries that aren't listed, and all change sign in the inverted crystal.", "Each largest value is over all polarisations of the light and directions of the field. The field's sense, which isn't given, is the one that makes r positive, and its parts' signs follow that.", "A field E changes the refractive index n by −n³rE/2.", "A direction in square brackets is a lattice vector's.", "The electrons' and the ions' parts are given for the six largest entries only.", "Where a cation has a lone pair, as Pb, Bi and Sn can, r²SCAN can greatly overstate the polar distortion, as it did in PbTiO₃ and Sn₂P₂S₆.", "The values leave out spin–orbit coupling.", "The remaining notes are on the crystal's structure and ground state.", "The gap in r²SCAN is typically 20 to 30% too narrow, by our tests."], "structure": {"cell": {"a": 5.785, "b": 16.627, "c": 5.852, "beta": 110.08}, "sites": [["Na", "4a", 0, 0.0338, 0], ["Na", "4a", 0.017, 0.4565, 0.0328], ["Na", "4a", 0.0184, 0.2467, 0.0049], ["Na", "4a", 0.4681, 0.3591, 0.0601], ["Sn", "4a", 0.0209, 0.3574, 0.5039], ["O", "4a", 0.222, 0.3396, 0.283], ["O", "4a", 0.2541, 0.4343, 0.7408], ["O", "4a", 0.2773, 0.0623, 0.7907]], "relaxed_in": "r²SCAN", "starting_structure": "a calculated one from the Materials Project"}, "values": {"largest_r_pm_per_V": 4.39, "largest_n3r_pm_per_V": 27.6, "largest_n3r_over_the_permittivity_along_the_field_pm_per_V": 3.67, "of_the_largest_r": {"light_polarised": "at θ = 51° from z and φ = 180° from x", "field": "along [1 0 −1]", "electrons_part_pm_per_V": 4.94, "ions_part_pm_per_V": -0.55, "clamped_permittivity_along_the_field": 7.52, "vibrations_that_give_most": [{"frequency_cm-1": 265, "part_pm_per_V": 0.7, "kinetic_energy": "63% on Na and 37% on O"}, {"frequency_cm-1": 134, "part_pm_per_V": -0.67, "kinetic_energy": "87% on Na"}, {"frequency_cm-1": 541, "part_pm_per_V": -0.54, "kinetic_energy": "91% on O"}]}, "r_pm_per_V": {"r51": 2.58, "r13": 2.52, "r31": -1.32, "r53": -1.11, "r11": -0.92, "r23": -0.59, "r62": 0.53, "r33": -0.22, "r42": 0.19, "r21": -0.02}, "electrons_parts_pm_per_V": {"r51": 2.7, "r13": 2.77, "r31": -1.41, "r53": -1.38, "r11": -1.32, "r23": -0.51}, "ions_parts_pm_per_V": {"r51": -0.12, "r13": -0.25, "r31": 0.08, "r53": 0.27, "r11": 0.4, "r23": -0.07}, "refractive_indices_for_light_polarised": {"at θ = 60° from z and φ = 180° from x": 1.844, "along b": 1.865, "at θ = 30° from z and φ = 0° from x": 1.89}}, "ground_state": {"method": "r²SCAN", "program": "dft", "energy_above_hull_meV_per_atom": 0, "magnetic_order": "none"}, "notes_on_the_results": {"notes": ["The electrons' response keeps r²SCAN's own gap, which is about 2.1 eV on its k-mesh, though a mesh can miss the band edges. The cell is clamped, as above its acoustic resonances, so the part that a piezoelectric strain adds is left out.", "The product n³r is largest for about the same light and field as r.", "The ratio of n³r to the clamped permittivity along the field is largest for about the same light and field as r."]}, "run_times": {"this_property": ["r²SCAN DFPT Raman tensors and χ⁽²⁾ with their ground state (16 atoms, 4×4×4 k-mesh, further k-points of its own for the field's response): 1.7 min on 16 vCPUs (AMD EPYC).", "r²SCAN DFPT Γ-point phonons, permittivity and Born charges with their ground state (16 atoms, 60 k-points, further k-points of its own for the field's response): 64 s on 16 vCPUs (AMD EPYC).", "Together these used 44 vCPU-minutes."]}}